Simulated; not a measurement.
{"formula": "YNiGa4", "space_group": "Cmcm", "property": "plasma frequency and Fermi velocity", "method": {"name": "r²SCAN", "program": "The DFT code and BoltzTraP2 26.3.1", "known_error": "In our tests on 28 metals, its plasma frequencies missed the measured ones by 13% in the median and were mostly too high, most of all in the magnets Fe and FeSn, at 1.7 and 2.6 times the measured."}, "notes": ["BoltzTraP2 interpolated the bands from 1224 irreducible k-points. The sums over the Fermi surface are at 300 K, without spin–orbit coupling. The plasma frequency is Drude's, unscreened. All electrons are taken to have one mean free path λ, which isn't calculated. Correlations that make electrons heavier are left out."], "structure": {"cell": {"a": 4.06, "b": 15.186, "c": 6.542}, "sites": [["Y", "4c", 0, 0.3816, 0.25], ["Ni", "4c", 0, 0.7243, 0.25], ["Ga", "4a", 0, 0, 0], ["Ga", "4c", 0, 0.5718, 0.25], ["Ga", "8f", 0, 0.1865, 0.0523]], "relaxed_in": "r²SCAN", "starting_structure": "a calculated one from the Materials Project"}, "values": {"plasma_frequency_eV": 4.78, "rms_fermi_velocity_1e5_m_per_s": 7.01, "resistivity_times_mean_free_path_1e-16_ohm_m2": 16.3, "lowest_plasma_frequency_eV": 3.6, "highest_plasma_frequency_eV": 5.45, "resistivity_times_mean_free_path_along_best_axis_1e-16_ohm_m2": 13.3, "resistivity_times_mean_free_path_along_worst_axis_1e-16_ohm_m2": 25.4}, "ground_state": {"method": "r²SCAN", "program": "dft", "energy_above_hull_meV_per_atom": 8, "magnetic_order": "none"}, "notes_on_the_results": {"notes": ["The plasma frequency is 5.45 eV along a, 5.08 along c and 3.60 along b, with a root mean square of 4.78.", "The resistivity times λ is 13.3 × 10⁻¹⁶ Ω m² along a, 14.5 along c and 25.4 along b, with a harmonic mean of 16.3."]}, "run_times": {"this_property": ["r²SCAN single point with band energies, 7 runs (12 atoms, 240 k-points): from 13 s (bands at 80 k-points) to 55 s (bands at 1,224 k-points) on 16 vCPUs (AMD EPYC), summing to 2.7 min.", "BoltzTraP2, band interpolation and Boltzmann transport, 4 runs (12 atoms, 7 bands): from 6 s (80 irreducible k-points) to 16 s (1,224 irreducible k-points) on 4 vCPUs (AMD EPYC), summing to 36 s.", "Together these used 46 vCPU-minutes."]}}